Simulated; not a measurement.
{"formula": "CaCrRhP2", "space_group": "I-4m2", "property": "electric field gradients and quadrupole couplings", "method": {"name": "r²SCAN", "program": "dft", "known_error": "In our tests on 74 crystals, none a known magnet or with a U, 83 quadrupole couplings lay typically 10% from the measured ones, but small ones can be far off, and in four salts with nearly degenerate d orbitals Fe's Mössbauer splittings were mostly 1.6 to 3 times too large."}, "notes": ["The gradients are for atoms at rest. Vzz is the tensor's principal value of largest size. A coupling is the size of eQVzz/h, for the isotope's tabulated quadrupole moment Q (Stone, IAEA, INDC(NDS)-0833, 2021).", "The remaining notes are on the crystal's structure and ground state.", "r²SCAN puts the magnetic metals Cr, Fe and Co too low in energy beside many of their compounds, so one that has been made can seem unstable, most of all where that element is among its competing phases.", "r²SCAN can give a metal moments that are too large, or that the real one lacks, and can choose the wrong order."], "caution": "Some of these results are doubtful; see the notes after them.", "values": {"sites": {"Ca": {"Vzz_1e21_V_per_m2": -1.39, "asymmetry": 0.15, "Vzz_axis": "along c", "isotope": "43Ca", "quadrupole_coupling_size_MHz": 1.37, "highest_NQR_line_MHz": 0.294}, "Cr": {"Vzz_1e21_V_per_m2": 0.76, "asymmetry": 0.56, "isotope": "53Cr", "quadrupole_coupling_size_MHz": 2.77, "highest_NQR_line_MHz": 1.45}, "Rh": {"Vzz_1e21_V_per_m2": 3.27, "asymmetry": 0.41}, "P": {"Vzz_1e21_V_per_m2": 5.85, "asymmetry": 0.9}}}, "structure": {"cell": {"a": 4.008, "c": 9.901}, "sites": [["Ca", "2a", 0, 0, 0], ["Cr", "2c", 0, 0.5, 0.25], ["Rh", "2d", 0, 0.5, 0.75], ["P", "4e", 0, 0, 0.3795]], "relaxed_in": "r²SCAN", "starting_structure": "a calculated one from the Alexandria database"}, "ground_state": {"method": "r²SCAN", "program": "dft", "energy_above_hull_meV_per_atom": 2, "magnetic_order": "antiferromagnetic"}, "notes_on_the_results": {"notes": ["At Cr, Rh and P, a coarser mesh of k-points may change the gradient by up to a quarter, or by 0.04 × 10²¹ V/m² where it is small.", "The gradients are those of the magnetic state, whose order, uneven filling of the orbitals or slight distortion can give a site a gradient or an asymmetry that the structure's symmetry forbids. Where it makes a site's atoms differ, the largest is given. Vzz runs from −5.80 to +5.85 at P. An NQR line leaves out the hyperfine field of that order, which would split it.", "Where the asymmetry is near 1, Vzz's sign and axis say little.", "The remaining notes are on the crystal's structure and ground state.", "A non-collinear magnetic order, of which none was calculated, is likely to be lower.", "In its magnetic order, a distortion strains the crystal by up to 0.3%, which is averaged out in the structure that is given."]}, "run_times": {"this_property": ["r²SCAN single point with electric field gradients, 2 runs (10 atoms, spin-polarised): 43 s (1,152 k-points) and 4.0 min (2,800 k-points) on 16 vCPUs (AMD EPYC)."]}}